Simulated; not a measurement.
{"formula": "AgGa4Te7", "space_group": "Pmn2_1", "property": "relaxed structure and formation energy", "method": {"name": "r²SCAN+rVV10", "program": "dft", "known_error": "On compounds with a large volume per atom in our tests, it missed measured formation enthalpies by 0.06 eV per atom and volumes by 1.7% on average. Its competing phases and elements may have used any of our builds. Put on one zero, their energies agreed within 0.13 meV per atom in nine of ten, but about one magnetic run in fifty ended in another state."}, "notes": ["The values with spin–orbit coupling rest on a further run, with no atom moved and the spins started along c. All the others leave it out.", "The hull is built from a list of measured and predicted phases of these elements, in the same method. Most of those were relaxed by a learned potential and then loosely by DFT, which in a few left the potential's cell as it was.", "In our tests the cohesive energies of 22 transition metals missed by 0.4 eV per atom on average, and a compound carries its elements' errors in proportion.", "A label such as Ga1 counts that element's sites, in the structure's order.", "The formation energy is relative to fcc Ag, α-Ga and trigonal Te.", "Our list of phases has no other structure of this formula, so none was compared.", "Its gap is called direct or indirect in the zone of the magnetic cell, which is twice as large as the crystal's primitive cell and folds its bands.", "Its band edges weren't searched for again with spin–orbit coupling, so its gap with that may be too wide. Its two gaps alone don't show whether spin–orbit coupling has inverted the bands.", "r²SCAN+rVV10 can choose the wrong magnetic order, or give one to a crystal that really has none."], "caution": "Some of these results are doubtful; see the notes after them.", "structure": {"cell": {"a": 15.969, "b": 7.39, "c": 6.993}, "sites": [["Ag", "2a", 0, 0.1685, 0], ["Ga", "4b", 0.1285, 0.672, 0.0856], ["Ga", "4b", 0.2395, 0.8298, 0.5716], ["Te", "2a", 0, 0.8147, 0.9099], ["Te", "4b", 0.1061, 0.6543, 0.4531], ["Te", "4b", 0.1399, 0.355, 0.9149], ["Te", "4b", 0.2336, 0.1686, 0.4492]], "relaxed_in": "r²SCAN+rVV10", "before_relaxation": {"source": "a calculated one from the Alexandria database", "space_group": "Pmn2_1", "cell": {"a": 16.078, "b": 7.547, "c": 7.117}, "sites": [["Ag", "2a", 0, 0.1625, 0], ["Ga", "4b", 0.1284, 0.6716, 0.1069], ["Ga", "4b", 0.2403, 0.8328, 0.592], ["Te", "2a", 0, 0.8092, 0.9242], ["Te", "4b", 0.1066, 0.658, 0.4727], ["Te", "4b", 0.14, 0.3557, 0.934], ["Te", "4b", 0.2335, 0.1695, 0.4697]]}}, "values": {"formation_energy_eV_per_atom": -0.237, "energy_above_hull_meV_per_atom": 105, "cohesive_energy_eV_per_atom": 2.97, "band_gap_eV": 0.14, "gap_is_direct": false, "least_direct_gap_eV": 0.38, "density_g_per_cm3": 5.15, "volume_Å3_per_atom": 34.39, "magnetic_order": "antiferromagnetic", "kind_of_order_is_decided_in_this_method": true, "net_moment_μB_per_formula_unit": 0.0, "formation_energy_with_spin_orbit_eV_per_atom": -0.232, "band_gap_with_spin_orbit_eV": 0.05, "dimensions_of_bonding": 3, "is_polar": true, "nearest_neighbours_Å": {"Ga–Te": 2.6, "Ag–Te": 2.69}, "neighbours": {"Ag": "3 Te at 2.69 Å [AgTe₃, with angles of 112 and 116°]", "Ga1 and Ga2": "4 Te at 2.60 to 2.68 Å [GaTe₄ tetrahedron, angles 100 to 119°]", "Te1 and Te3": "2 Ga at 2.60 to 2.64 Å and 1 Ag at 2.69 Å", "Te2": "2 Ga at 2.60 and 2.63 Å (100° apart)", "Te4": "3 Ga (1 at 2.65, 1 at 2.67 and 1 at 2.68 Å)"}, "lowest_mixture_of_other_formulas": [{"formula": "AgGa5Te8", "space_group": "C2", "share_of_atoms": 0.729, "formation_energy_eV_per_atom": -0.359, "structure_is_by_analogy": true}, {"formula": "Ga2Te5", "space_group": "I4/m", "share_of_atoms": 0.146, "formation_energy_eV_per_atom": -0.288, "structure_is_from": "the Materials Project"}, {"formula": "AgGaTe2", "space_group": "I-42d", "share_of_atoms": 0.125, "formation_energy_eV_per_atom": -0.301, "structure_is_from": "the Materials Project"}], "energy_above_that_mixture_meV_per_atom": 105}, "notes_on_the_results": {"notes": ["DFT reaches this structure both by itself and after a learned potential has taken the relaxation's first steps. No distortion of lower symmetry was looked for, except any that an order of spins or orbitals brings, so the crystal may be unstable against one.", "Through its 3 Te, Ag shares corners with 6 Ga. Through its 4 Te, Ga1 shares corners with 2 Ag and 5 Ga (Ga–Te–Ga 100 to 109°). Through its 4 Te, Ga2 shares corners with 1 Ag and 6 Ga (Ga–Te–Ga 100 to 109°).", "In r²SCAN+rVV10, a gap as narrow as this crystal's is often half the real one, or less."]}, "run_times": {"relaxation_and_ground_state": ["The learned potential PET-MAD, first guess at the structure, which DFT may not use (24 atoms): 25 s on 4 vCPUs (AMD EPYC).", "r²SCAN+rVV10 single point, 21 runs: from 29 s (24 atoms, 12 k-points, spin-polarised) to 10 min (48 atoms, 72 k-points, spin-polarised) on 16 vCPUs, summing to 45 min.", "r²SCAN+rVV10 relaxation, 2 runs (24 atoms): 21 s (18 k-points, 5 steps) and 5.0 min (60 k-points, spin-polarised, 9 steps) on 16 vCPUs.", "r²SCAN+rVV10 single point with band energies, 5 runs (48 atoms, spin-polarised): from 3.0 min (8 k-points, bands at 14 k-points) to 21 min (72 k-points, bands at 64 k-points) on 16 vCPUs (Intel Xeon), summing to 64 min.", "r²SCAN+rVV10+SOC single point with band energies (48 atoms, 8 k-points, bands at 14 k-points): 14 min on 16 vCPUs (Intel Xeon).", "Together these used 35 vCPU-hours."]}}